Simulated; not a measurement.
{"formula": "V4Mo3Mn", "space_group": "P4/mmm", "property": "altermagnetism and spin splitting", "method": {"name": "r²SCAN", "program": "dft", "known_error": "Its classing of a given order agreed with a second analysis for all 137 antiferromagnets in our tests, so it is as sure as the calculated order and structure."}, "notes": ["The remaining notes are on the crystal's structure and ground state.", "r²SCAN can give a metal moments that are too large, or that the real one lacks, and can choose the wrong order."], "caution": "The crystal's structure or ground state is in some doubt; see the notes after the results.", "values": {"is_altermagnet": false, "largest_spin_moment_within_a_sphere_μB": 2.87}, "structure": {"cell": {"a": 3.047, "c": 12.154}, "sites": [["V", "2g", 0, 0, 0.1264], ["V", "2g", 0, 0, 0.3769], ["Mo", "1c", 0.5, 0.5, 0], ["Mo", "2h", 0.5, 0.5, 0.2527], ["Mn", "1d", 0.5, 0.5, 0.5]], "relaxed_in": "r²SCAN", "starting_structure": "a calculated one from the Alexandria database"}, "ground_state": {"method": "r²SCAN", "program": "dft", "energy_above_hull_meV_per_atom": 27, "magnetic_order": "antiferromagnetic", "kind_of_order_is_decided_in_this_method": false}, "notes_on_the_results": {"notes": ["In the calculated order, spins are opposed in all of the Mn–V2 pairs at 2.62 Å and in none of the V2–V2 pairs at 2.99 Å. An element's sites are numbered as they come in the structure. The real crystal's pattern can be another.", "It isn't an altermagnet, since a translation takes one spin's atoms to the other's, which makes the two spins' bands the same at every k-point. None of the orders that were searched is one.", "The remaining notes are on the crystal's structure and ground state.", "The magnetic order is undecided, since the lowest states are too close to rank with confidence."]}}